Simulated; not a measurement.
{"material": "amorphous SiO₂/largely crystalline HfO₂ with an oxide layer of 75% Zr and 25% Al", "family": "dipole layers between amorphous silica and largely crystalline hafnia", "design": {"dopant": "Zr", "codopant": "Al", "share": 25}, "added_cations_1e14_per_cm2": {"Al": 1.81, "Zr": 5.44}, "method": "Learned potentials made this structure. NEP89 quenched the two films, and PET-MAD relaxed them, and then, with every mass set to 25 u, melted the middle of the stack at 5000 K, held it at 3200 K for 4.5 ps, cooled it to 1400 K in 9 ps and then to 100 K, and relaxed it. r²SCAN at 500 eV (PAW, Γ point, dipole correction) then relaxed it for up to 12 steps, towards 0.12 eV/Å. Atoms tagged 0 stayed where the potentials put them, and those tagged 2 moved as one body. The undoped stacks' and crystalline oxides' values were calculated beforehand in the DFT code, with the same PAW files. A threshold shift is the vacuum step of a blank, which is the same stack with a layer of HfO₂, less this stack's.", "check_against_measurements": "This method missed its check: for six elements, differences between mean shifts were 0.32 V off, where 0.25 was allowed and predicting no change gives 0.44. That supports a large change's direction, and not its size. The other quantities are unchecked. Measured with Al alone, in other stacks: +40 mV for each 10¹⁴/cm² (Suarez-Segovia et al., IEEE Electron Device Letters), and +0.12 V for 0.56 nm of its oxide (Zheng et al., IEEE Transactions on Electron Devices, 2022). No measured shift was compared for Zr.", "limits": "There is no silicon channel, gate metal or fixed charge, and the layer was put at the interface by hand. The potentials have no explicit long-range electrostatics. PET-MAD's energies favour large dipoles more than r²SCAN's do, so it probably exaggerates differences between layers. The slab's free faces can set its gap. The melt's height is fixed by an assumed volume for each oxide, which the added thickness mostly repeats.", "note": "This is one small glass. Its step scatters from glass to glass by 0.6 to 1.2 V, depending on the layer, so only the mean of many is a prediction. A state's shares are as the DFT code divides it among the atoms, and another division would give other shares.", "zero_of_the_shifts": "The blank only adds HfO₂ to HfO₂, which should shift nothing, yet its vacuum step lies 0.26 ± 0.05 V from that of the stack with no layer, for an unknown cause. So the zero of these shifts is unsure by about that much, and those from the blank were mostly more negative than the measured ones. This layer's mean shift is negative from the blank and positive from the stack with no layer, so the calculation doesn't show which way it moves a threshold.", "threshold_shift_of_all_cells_V": {"mean": -0.049, "standard_error": 0.066, "cells": 128, "mean_from_the_stack_with_no_layer": 0.216}, "r2SCAN": {"vacuum_step_hafnia_less_silica_eV": -1.627, "slab_gap_eV": 3.597, "highest_filled_state_shares": {"O": 0.94, "Si": 0.0, "Hf": 0.06, "Zr": 0.0, "Al": 0.0}, "lowest_empty_state_shares": {"O": 0.35, "Si": 0.0, "Hf": 0.14, "Zr": 0.5, "Al": 0.0}, "threshold_shift_V": -0.377, "largest_force_left_eV_per_angstrom": 0.051, "dopants": {"Al": {"effective_coordination_number": 4.18, "oxygen_bond_angstrom": 1.785, "share_of_its_oxygens_on_Si": 0.57, "share_of_its_oxygens_on_Hf": 0.14}, "Zr": {"effective_coordination_number": 5.43, "oxygen_bond_angstrom": 2.092, "share_of_its_oxygens_on_Si": 0.31, "share_of_its_oxygens_on_Hf": 0.62}}, "Si_O_Si_bridges": 41, "oxygens_on_one_Si": 14, "O_O_bonds": 0}, "structure_from_the_learned_potentials": {"cell_angstrom": [10.5, 10.5, 30.0], "elements": "O O Si O Si Si Si O O O O Si O O O O O O O Si O Si O Si O Si Si O O Si O Si O O O O O Si O O Si O Si Si O O Si O O O O Si Si O O O Si O Si O O O O O O O O Si O Si Si O Hf O O Hf O Hf O O Hf O Hf O O O O O Hf Hf O O Hf O O O O Hf O O Hf O O O O O O O Hf Hf O O O O Hf O Hf O Hf Hf O O Hf Hf Hf O O Hf O O Hf O Hf O O O O Hf O Hf O O O O Zr O Zr Zr O O O O O O Zr O O O O O O Zr O Zr Al Al O", "tags": "01110001101101101001010101101101101111000100010111111011000110001001110122111111122221211221121121211211112212212122222112221121222221112211212111111111111111111111111", "positions_angstrom": [[1.367, 3.552, 9.338], [3.366, 5.295, 10.135], [6.746, 5.13, 9.869], [0.075, 5.249, 13.765], [2.68, 0.043, 7.542], [1.785, 3.06, 7.841], [7.221, 2.867, 6.226], [4.606, 9.461, 13.894], [8.785, 8.618, 11.035], [1.906, 1.447, 7.774], [6.312, 9.35, 11.74], [2.466, 1.786, 14.59], [5.672, 4.278, 8.929], [6.721, 6.105, 19.705], [3.81, 7.886, 10.938], [3.459, 10.0, 8.888], [3.625, 2.401, 13.651], [0.466, 3.497, 6.916], [2.461, 7.602, 8.868], [0.908, 4.23, 14.738], [6.526, 1.433, 5.825], [0.895, 6.122, 12.592], [8.234, 2.994, 7.578], [7.628, 9.72, 10.86], [9.153, 5.465, 6.848], [4.289, 6.311, 11.023], [7.967, 1.199, 12.995], [6.089, 9.77, 7.059], [8.156, 0.642, 11.492], [5.388, 10.228, 12.765], [8.081, 5.749, 9.167], [10.415, 8.712, 11.079], [1.423, 4.851, 11.725], [5.876, 3.805, 6.439], [0.659, 2.048, 18.576], [0.425, 9.806, 12.106], [5.817, 6.282, 10.504], [2.292, 4.149, 10.556], [10.291, 7.312, 8.162], [7.688, 7.738, 7.637], [4.943, 3.433, 7.75], [6.497, 0.72, 13.589], [8.811, 6.591, 7.969], [9.366, 3.856, 6.696], [3.839, 0.305, 6.395], [4.682, 8.874, 16.783], [5.399, 0.698, 6.791], [3.049, 2.821, 11.1], [7.377, 4.451, 11.215], [6.418, 4.668, 13.913], [1.939, 6.996, 13.525], [2.619, 6.526, 14.922], [6.798, 3.784, 12.57], [5.242, 8.067, 8.849], [5.515, 3.004, 12.01], [8.365, 2.623, 16.357], [3.756, 8.474, 9.42], [8.5, 3.417, 5.307], [6.584, 8.789, 8.226], [4.435, 0.663, 11.846], [0.3, 7.166, 11.515], [1.533, 9.385, 7.246], [3.312, 3.668, 7.539], [7.314, 9.8, 9.275], [2.984, 1.927, 16.105], [0.505, 9.265, 9.639], [5.182, 1.82, 7.982], [9.862, 9.427, 17.257], [7.986, 2.801, 13.077], [4.119, 2.227, 12.137], [1.046, 8.33, 8.425], [8.955, 0.657, 14.159], [8.381, 9.606, 23.159], [4.883, 0.542, 24.686], [2.928, 6.238, 19.004], [4.858, 9.694, 18.487], [5.966, 3.472, 18.464], [9.74, 3.224, 17.714], [8.159, 9.27, 21.0], [4.638, 6.758, 20.714], [10.191, 5.494, 20.453], [10.129, 5.474, 22.878], [1.377, 4.355, 23.163], [3.131, 0.218, 22.874], [3.13, 5.466, 22.868], [0.294, 4.913, 18.644], [10.131, 0.224, 22.866], [8.311, 4.688, 18.008], [1.937, 5.314, 17.522], [6.631, 6.942, 24.26], [1.379, 0.54, 24.687], [1.102, 2.703, 14.286], [6.382, 7.868, 20.682], [1.377, 2.982, 24.637], [5.875, 5.816, 17.376], [6.549, 1.284, 20.374], [4.876, 2.984, 24.641], [4.431, 2.306, 17.4], [3.129, 2.94, 22.681], [5.099, 4.126, 20.854], [6.842, 3.207, 20.383], [8.378, 5.794, 24.693], [2.037, 0.316, 14.179], [9.857, 0.322, 20.234], [3.522, 4.09, 17.811], [1.915, 6.917, 16.324], [10.13, 8.197, 22.68], [6.63, 8.195, 22.676], [10.137, 8.671, 20.523], [10.131, 6.944, 24.265], [4.88, 5.793, 24.682], [2.976, 9.02, 18.985], [10.131, 2.948, 22.679], [8.539, 4.328, 21.058], [3.131, 6.939, 24.256], [3.13, 8.192, 22.672], [10.132, 1.69, 24.261], [6.632, 0.223, 22.869], [6.631, 1.688, 24.264], [4.814, 5.281, 19.192], [6.102, 0.715, 17.696], [8.382, 0.541, 24.687], [1.38, 9.606, 23.158], [3.131, 1.689, 24.265], [0.055, 2.276, 20.684], [1.013, 4.11, 21.032], [8.38, 8.236, 24.633], [2.9, 7.77, 20.53], [4.88, 8.234, 24.63], [8.382, 2.982, 24.635], [4.88, 4.351, 23.162], [6.631, 5.47, 22.871], [8.381, 4.358, 23.165], [0.978, 6.995, 20.737], [5.834, 2.521, 15.888], [9.091, 7.106, 19.673], [1.383, 8.234, 24.631], [4.882, 9.605, 23.158], [3.652, 0.929, 18.644], [7.944, 0.3, 19.462], [1.382, 5.793, 24.688], [0.258, 9.197, 18.594], [6.625, 2.944, 22.684], [0.288, 9.923, 16.093], [8.197, 7.752, 14.988], [4.906, 9.259, 20.799], [7.759, 6.66, 18.02], [6.916, 4.228, 16.462], [6.405, 7.443, 14.08], [8.695, 0.094, 17.507], [1.74, 1.411, 20.844], [0.378, 4.226, 16.276], [6.998, 9.357, 15.562], [9.019, 8.053, 16.967], [7.207, 0.859, 16.0], [4.282, 5.788, 12.524], [4.216, 6.831, 14.986], [2.426, 4.872, 14.999], [6.758, 8.777, 18.87], [1.498, 9.412, 21.011], [8.671, 2.367, 19.362], [0.214, 10.052, 14.055], [9.78, 8.236, 14.042], [1.775, 0.272, 19.272], [5.364, 6.084, 13.804], [5.264, 8.5, 15.177], [7.939, 5.975, 15.91]]}, "structure_after_r2SCAN": {"cell_angstrom": [10.5, 10.5, 30.0], "elements": "O O Si O Si Si Si O O O O Si O O O O O O O Si O Si O Si O Si Si O O Si O Si O O O O O Si O O Si O Si Si O O Si O O O O Si Si O O O Si O Si O O O O O O O O Si O Si Si O Hf O O Hf O Hf O O Hf O Hf O O O O O Hf Hf O O Hf O O O O Hf O O Hf O O O O O O O Hf Hf O O O O Hf O Hf O Hf Hf O O Hf Hf Hf O O Hf O O Hf O Hf O O O O Hf O Hf O O O O Zr O Zr Zr O O O O O O Zr O O O O O O Zr O Zr Al Al O", "tags": "01110001101101101001010101101101101111000100010111111011000110001001110122111111122221211221121121211211112212212122222112221121222221112211212111111111111111111111111", "positions_angstrom": [[1.367, 3.552, 9.338], [3.355, 5.296, 10.111], [6.748, 5.122, 9.869], [0.043, 5.163, 13.758], [2.68, 0.043, 7.542], [1.785, 3.06, 7.841], [7.221, 2.867, 6.226], [4.588, 9.406, 13.873], [8.785, 8.568, 10.994], [1.906, 1.447, 7.774], [6.324, 9.3, 11.74], [2.426, 1.699, 14.559], [5.672, 4.278, 8.929], [6.584, 5.991, 19.721], [3.813, 7.879, 10.935], [3.459, 10.0, 8.888], [3.586, 2.305, 13.613], [0.466, 3.497, 6.916], [2.461, 7.602, 8.868], [0.85, 4.122, 14.736], [6.526, 1.433, 5.825], [0.877, 6.067, 12.606], [8.234, 2.994, 7.578], [7.633, 9.682, 10.855], [9.153, 5.465, 6.848], [4.284, 6.298, 11.009], [7.962, 1.147, 13.007], [6.089, 9.77, 7.059], [8.163, 0.591, 11.507], [5.38, 10.174, 12.749], [8.081, 5.749, 9.167], [10.413, 8.677, 11.076], [1.436, 4.816, 11.734], [5.876, 3.805, 6.439], [0.498, 1.803, 18.592], [0.369, 9.76, 12.14], [5.82, 6.274, 10.506], [2.303, 4.137, 10.55], [10.291, 7.312, 8.162], [7.688, 7.738, 7.637], [4.943, 3.433, 7.75], [6.477, 0.673, 13.585], [8.811, 6.591, 7.969], [9.366, 3.856, 6.696], [3.839, 0.305, 6.395], [4.58, 8.76, 16.75], [5.399, 0.698, 6.791], [3.08, 2.808, 11.063], [7.367, 4.42, 11.21], [6.38, 4.595, 13.891], [1.895, 6.919, 13.581], [2.57, 6.421, 14.971], [6.791, 3.727, 12.552], [5.242, 8.067, 8.849], [5.522, 2.925, 11.995], [8.264, 2.498, 16.357], [3.756, 8.474, 9.42], [8.5, 3.417, 5.307], [6.584, 8.789, 8.226], [4.432, 0.602, 11.813], [0.312, 7.134, 11.526], [1.533, 9.385, 7.246], [3.312, 3.668, 7.539], [7.314, 9.8, 9.275], [2.922, 1.865, 16.077], [0.505, 9.265, 9.639], [5.182, 1.82, 7.982], [9.736, 9.332, 17.282], [7.981, 2.749, 13.069], [4.116, 2.167, 12.107], [1.046, 8.33, 8.425], [8.926, 0.584, 14.178], [8.206, 9.371, 23.2], [4.708, 0.306, 24.727], [2.792, 6.079, 19.035], [4.704, 9.547, 18.464], [5.864, 3.322, 18.494], [9.632, 3.05, 17.732], [7.999, 9.028, 21.033], [4.489, 6.577, 20.755], [10.052, 5.283, 20.47], [9.953, 5.239, 22.919], [1.201, 4.12, 23.204], [2.956, -0.017, 22.916], [2.954, 5.23, 22.909], [0.213, 4.683, 18.678], [9.956, -0.012, 22.908], [8.228, 4.558, 18.009], [1.84, 5.15, 17.548], [6.456, 6.706, 24.301], [1.204, 0.305, 24.729], [1.068, 2.614, 14.231], [6.209, 7.728, 20.719], [1.201, 2.747, 24.678], [5.764, 5.662, 17.406], [6.406, 1.079, 20.375], [4.701, 2.748, 24.682], [4.337, 2.173, 17.413], [2.953, 2.704, 22.722], [4.965, 3.943, 20.875], [6.7, 3.009, 20.41], [8.203, 5.558, 24.735], [2.004, 0.208, 14.211], [9.637, 0.136, 20.331], [3.411, 3.938, 17.855], [1.855, 6.783, 16.372], [9.954, 7.962, 22.722], [6.455, 7.96, 22.718], [9.987, 8.465, 20.562], [9.955, 6.709, 24.306], [4.705, 5.557, 24.724], [2.852, 8.846, 19.002], [9.956, 2.712, 22.721], [8.366, 4.14, 21.094], [2.956, 6.703, 24.297], [2.955, 7.956, 22.713], [9.956, 1.455, 24.302], [6.457, -0.013, 22.91], [6.456, 1.453, 24.306], [4.692, 5.122, 19.233], [5.941, 0.583, 17.658], [8.206, 0.305, 24.728], [1.205, 9.37, 23.2], [2.955, 1.453, 24.306], [-0.122, 2.056, 20.717], [0.83, 3.892, 21.078], [8.204, 8.0, 24.674], [2.752, 7.587, 20.558], [4.704, 7.998, 24.671], [8.207, 2.747, 24.676], [4.704, 4.115, 23.203], [6.456, 5.235, 22.912], [8.205, 4.122, 23.206], [0.829, 6.787, 20.77], [5.733, 2.435, 15.896], [8.991, 6.912, 19.654], [1.207, 7.999, 24.672], [4.706, 9.369, 23.2], [3.502, 0.775, 18.616], [7.794, 0.095, 19.48], [1.207, 5.558, 24.73], [0.089, 9.081, 18.644], [6.45, 2.708, 22.725], [0.2, 9.835, 16.147], [8.13, 7.65, 14.999], [4.718, 9.073, 20.857], [7.647, 6.528, 18.044], [6.828, 4.12, 16.478], [6.349, 7.364, 14.069], [8.562, -0.013, 17.52], [1.571, 1.21, 20.877], [0.289, 4.055, 16.266], [6.924, 9.269, 15.555], [8.891, 7.96, 16.988], [7.093, 0.77, 15.994], [4.256, 5.745, 12.498], [4.167, 6.724, 14.99], [2.364, 4.765, 15.024], [6.608, 8.671, 18.903], [1.338, 9.212, 21.037], [8.536, 2.212, 19.372], [0.174, 9.959, 14.097], [9.731, 8.144, 14.081], [1.658, 0.104, 19.291], [5.317, 6.001, 13.796], [5.21, 8.42, 15.153], [7.814, 5.889, 15.939]]}, "run_times": ["melt and quench of 2 cells with the learned potential PET-MAD, 64 runs (167 atoms): 2,811 to 7,148 s each on 4 vCPUs (AMD EPYC, Intel Xeon).", "r²SCAN relaxation, 128 runs (167 atoms): 130 to 963 s each on 16 vCPUs (AMD EPYC, Intel Xeon).", "HSE06 single point, 4 runs (167 atoms): 444 to 1,041 s each on 16 vCPUs (AMD EPYC, Intel Xeon)."]}